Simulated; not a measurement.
{"formula": "BaMg2BiSb", "space_group": "P3m1", "property": "band gap", "method": {"name": "HSE06, without phonons or spin–orbit coupling, but for the values that name the coupling", "program": "dft", "known_error": "In our tests on 56 compounds of Tl, Pb or Bi, HSE06 without spin–orbit coupling missed the measured gap by 0.5 eV on average, and was usually too wide."}, "notes": ["The change that spin–orbit coupling makes to the gap is from HSE06 made self-consistent with it.", "The gap with the coupling is the one to compare with measurement.", "In our tests on 16 gaps under 4 eV, HSE06 with the coupling was 0.2 eV narrower than measured on average, and it can be 1 eV narrower in an ionic crystal."], "values": {"band_gap_eV": 1.26, "gap_type": "indirect", "valence_top_at": "Γ", "conduction_bottom_at": "M", "least_direct_gap_eV": 1.55, "least_direct_gap_at": "Γ", "band_gap_with_spin_orbit_eV": 0.74, "least_direct_gap_with_spin_orbit_eV": 1.05}, "structure": {"cell": {"a": 4.817, "c": 8.196}, "sites": [["Ba", "1a", 0, 0, 0], ["Mg", "1b", "1/3", "2/3", 0.3712], ["Mg", "1c", "2/3", "1/3", 0.6168], ["Bi", "1b", "1/3", "2/3", 0.7319], ["Sb", "1c", "2/3", "1/3", 0.2647]], "relaxed_in": "r²SCAN+rVV10", "starting_structure": "a calculated one from the Open Quantum Materials Database"}, "ground_state": {"method": "r²SCAN+rVV10", "program": "dft", "energy_above_hull_meV_per_atom": 2, "band_gap_eV": 1.08, "band_gap_with_spin_orbit_eV": 0.61, "magnetic_order": "none"}, "run_times": {"this_property": ["HSE06 single point with band energies (5 atoms, 144 k-points, bands at 2 k-points): 24 s on 16 vCPUs (AMD EPYC).", "HSE06 single point (5 atoms, 36 k-points): 11 s on 16 vCPUs (AMD EPYC).", "HSE06+SOC single point (5 atoms, 36 k-points): 38 s on 16 vCPUs (AMD EPYC).", "Together these used 19 vCPU-minutes."]}}